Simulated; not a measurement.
{"formula": "VCoPt", "space_group": "Cmcm", "property": "altermagnetism and spin splitting", "method": {"name": "r²SCAN", "program": "dft", "known_error": "Its classing of a given order agreed with a second analysis for all 137 antiferromagnets in our tests, so it is as sure as the calculated order and structure."}, "notes": ["The values leave out spin–orbit coupling.", "The remaining notes are on the crystal's structure and ground state.", "r²SCAN puts the magnetic metals Cr, Fe and Co too low in energy beside many of their compounds, so one that has been made can seem unstable, most of all where that element is among its competing phases.", "r²SCAN can give a metal moments that are too large, or that the real one lacks, and can choose the wrong order."], "values": {"is_altermagnet": false, "largest_spin_moment_within_a_sphere_μB": 1.75}, "structure": {"cell": {"a": 3.679, "b": 11.167, "c": 3.848}, "sites": [["V", "4c", 0, 0.0996, 0.25], ["Co", "4c", 0, 0.748, 0.25], ["Pt", "4c", 0, 0.4142, 0.25]], "relaxed_in": "r²SCAN", "starting_structure": "a calculated one from the Alexandria database"}, "ground_state": {"method": "r²SCAN", "program": "dft", "energy_above_hull_meV_per_atom": 117, "magnetic_order": "antiferromagnetic"}, "notes_on_the_results": {"notes": ["In the calculated order, spins are opposed in all of the Co–V pairs at 2.48 Å and in all at 2.57 Å. The real crystal's pattern can be another.", "It isn't an altermagnet, since a translation takes one spin's atoms to the other's, which makes the two spins' bands the same at every k-point. None of the orders that were searched is one."]}}